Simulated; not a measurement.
{"formula": "BaCu6P2", "space_group": "P4/mmm", "property": "optical response and colour of a metal", "method": {"name": "r²SCAN", "program": "dft", "known_error": "In our tests on 21 metals, its reflectance near 633 nm missed the measured one by 4 percentage points in the median, but by 19 to 28 in copper, TiN and AuAl₂, and in an earlier test by 38 in VN."}, "notes": ["The spectrum is that of independent particles, without local fields or spin–orbit coupling. The free electrons' damping isn't calculated, but taken as 0.1 eV. The transitions between bands are smeared by 0.1 eV, and their lifetimes, which would smooth peaks and dips, are left out.", "A reflectance is a flat surface's at normal incidence, and the colour is that of its mirror reflection in daylight. They and ε are means over polarisations. The film is free-standing and has that mean ε, and the sunlight is AM1.5G. The sphere is far smaller than the wavelength, and a value for a range is a mean over photon energy. The dip is the lowest clear local minimum from 390 to 750 nm, and its place is only rough.", "r²SCAN puts the filled d bands of Cu too high, so any transitions from them begin too low, in a true metal by some tenths of an eV.", "The lowest plasmon is taken as the first energy at which ε₁ rises through zero with an ε₂ under 2, or under 5 if that zero is sharp. The strongest peak of energy loss can lie far higher. Over 8 eV ε₁ often grazes zero, so the plasmon can be many eV wide, and another zero could have counted. Its energy hasn't been tested against measurement."], "values": {"unscreened_plasma_energy_of_free_electrons_eV": 4.5, "least_unscreened_plasma_energy_over_polarisations_eV": 3.82, "polarisation_of_plasmon_and_onset": "across c", "lowest_plasmon_eV": 12.77, "interband_onset_eV": null, "reflectance_percent": {"450 nm": 37, "550 nm": 45, "633 nm": 46, "650 nm": 45}, "permittivity_at_633_nm": {"ε1": 1.1, "ε2": 14}, "dip_in_reflectance": {"wavelength_nm": 430, "reflectance_percent": 35}, "interband_ε2": {"0.5 eV": 7.7, "0.75 eV": 10, "1 eV": 18, "1.25 eV": 15, "1.5 eV": 14, "2 eV": 14, "3 eV": 9.1, "5 eV": 6.3}, "colour_CIELAB": {"L*": 73, "a*": -1, "b*": 8, "C*": 8}, "sunlight_absorbed_by_an_opaque_piece_percent": 50, "daylight_through_a_10_nm_film_percent": 37, "width_of_hyperbolic_range_eV": 0.0, "absorption_of_a_small_sphere_in_water_um2_per_um3": {"400 to 700 nm": 20, "700 to 1350 nm": 9.3}, "mean_interband_ε2_from_800_to_2500_nm": 13}, "structure": {"cell": {"a": 4.054, "c": 8.765}, "sites": [["Ba", "1a", 0, 0, 0], ["Cu", "1b", 0, 0, 0.5], ["Cu", "1d", 0.5, 0.5, 0.5], ["Cu", "4i", 0, 0.5, 0.3319], ["P", "2h", 0.5, 0.5, 0.2111]], "relaxed_in": "r²SCAN", "starting_structure": "a calculated one, made by putting other elements into a structure from the Materials Project or the Crystallography Open Database and relaxing it with the learned potential PET-OMat"}, "ground_state": {"method": "r²SCAN", "program": "dft", "energy_above_hull_meV_per_atom": 2, "magnetic_order": "none"}, "notes_on_the_results": {"notes": ["The free electrons' plasma energy is 4.50 eV (4.8 across c and 3.8 along c). The plasmon is given for light polarised across c, where the crystal conducts best. That polarisation's ε₁ first rises through zero at 1.62 eV, but with an ε₂ of 7.7 that is too damped to count as a plasmon. The lowest zero that is sharp, or has little loss, is the plasmon at 12.77 eV.", "Up to 8 eV, the mean ε₂ of the transitions between bands has local peaks of 20 at 1.1 eV and 15 at 1.6 eV. For light polarised across c, the ε₂ of the transitions between bands is already over 1 at 0.3 eV, the lowest energy that is looked at, so no onset is given. A clear window, in which it stays under 1 just above the plasmon, is looked for only where the plasmon lies under 5 eV.", "At 633 nm, by axis, ε is 5.1 + 11i across c and −7.0 + 20i along c. Depending on the polarisation, it reflects 38% across c and 61% along c, a contrast of 23 points.", "Between 0.5 and 5 eV, a small sphere of it in water absorbs with its most prominent peak at 1.55 eV, where its cross-section for each volume is 15 μm² per μm³ and ε is −1.6 + 8.0i for the polarisation that absorbs most. By 5 eV that cross-section has risen further, to 58. The sphere's plasmon needs ε₁ near −3.5 and a small ε₂.", "From 1.70 eV to 2.74 eV, ε₁ is negative for one polarisation and positive for another, and that is the widest of several such stretches. But to count as hyperbolic it has to be larger in size than ε₂ in both, and no such range is 0.05 eV wide. Within that stretch it comes nearest at 2.00 eV, where ε is 4.8 + 12i across c and −7.2 + 18i along c."]}, "run_times": {"this_property": ["r²SCAN single point with independent-particle optics (9 atoms, 432 k-points, 49 empty bands, k·p interpolation between the k-points): 24 min on 4 vCPUs (AMD EPYC)."]}}